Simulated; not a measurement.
{"material": "amorphous As₄₅Ge₁₉Se₃₆", "family": "selector and phase-change alloys", "design": {"base": "As", "second": "Ge", "second_percent": 19, "third": "Se", "third_percent": 36, "fourth": null, "fourth_percent": 0}, "nominal_atomic_percent": {"As": 45.0, "Ge": 19.0, "Se": 36.0}, "method": "A learned potential (a NEP) cooled 6 melts of about 100 atoms (starting temperature 1200 K) at 0.7 K/ps, under 0.3 GPa, and another, PET-MAD, annealed them. r²SCAN+rVV10 then relaxed each glass's atoms and volume at 0 K. The melts were cooled under a load, which was chosen to bring six trial glasses near their measured densities. So fast a quench leaves more disorder than a real glass has, and the composition may really crystallise or unmix. VASP then calculated the cells in r²SCAN+rVV10 at one k-point, without spin. A cell counts as relaxed if no force is over 0.15 eV/Å. A learned potential proposes how the ions follow a strain or a field, and directions in which it slides are pinned. That can leave one cell's modulus a fifth too high. The moduli are Voigt's averages, an upper bound. Neighbours are counted within 0.4 Å of the sum of their covalent radii but not across four-membered rings, and their means are over the atoms. The mean bond length averages each kind of bond's median. The formation energy is from the elements' crystals and molecules, whose runs had their own cutoff and k-meshes, with no correction. The electrons' responses are plain r²SCAN's. The spectrum is of independent electrons on a finer mesh, with the empty bands raised by HSE06's shift. Tauc's line is fitted where α is 100,000 to 400,000 per cm. The index is at 1550 nm, from that spectrum alone. The index leaves out the defects' absorption, below the Tauc gap or under 0.25 eV in r²SCAN. A nearly gapless cell's index can be a fifth from the others'.", "check_against_measurements": {"summary": "Against measurements on chalcogenide films and glasses, this method's mean error, and its root-mean-square error in a change, were: density 3% low and 4% (32 cases, and 1 with no value); Young's modulus 14% low and 20% (32 cases); index 7% high and 11% (18 cases); dielectric constant κ 4% high and 24% (8 cases, and 2 with no value); Tauc gap 22% low and 29% (27 cases). Over amorphous materials of all sorts, they were 1% high and 2% for 50 bond lengths, and 1% high and 13% for 53 coordination numbers. Between like materials the Tauc gap did no better than predicting no change. There were too few cases to judge dielectric constant κ. No formation energy or thermal conductivity was compared.", "properties": {"density": {"bar": "met", "least_change_taken_as_resolved": "10%"}, "Young's modulus": {"bar": "missed, with an error in a change of 20%, against a bar of 13% and 44% for predicting no change", "least_change_taken_as_resolved": "22%"}, "refractive index": {"bar": "missed, with an error in a change of 11%, against a bar of 3.5% and 22% for predicting no change", "least_change_taken_as_resolved": "13%"}, "mean bond length": {"bar": "missed, with an error in a change of 2.7% among films, against a bar of 2% and 22% for predicting no change", "least_change_taken_as_resolved": "4%"}, "mean coordination number": {"bar": "missed, with an error in a change of 13% (15% among films), against a bar of 10% and 69% for predicting no change", "least_change_taken_as_resolved": "17%"}}, "failed": {"Tauc gap, between like materials": "an error in a change of 29%, against a bar of 9% and 24% for predicting no change"}}, "remarks": ["Tauc's line is fitted to the cells' mean r²SCAN spectrum of independent electrons, raised by that much, where α is 100,000 to 400,000 cm⁻¹."], "density_g_per_cm3": {"mean": 4.573, "standard_error": 0.034, "cells": 6}, "youngs_modulus_gpa": {"mean": 24.464, "standard_error": 0.285, "cells": 6}, "refractive_index": {"mean": 3.115, "standard_error": 0.033, "cells": 4}, "static_dielectric_constant": {"mean": 12.293, "standard_error": 0.455, "cells": 4}, "tauc_gap_ev": {"mean": 1.267, "standard_error": 0.016, "cells": 4}, "mean_coordination": {"mean": 2.833, "standard_error": 0.01, "cells": 6}, "mean_bond_length_angstrom": {"mean": 2.445, "standard_error": 0.001, "cells": 6}, "formation_energy_ev_per_atom": {"mean": -0.033, "standard_error": 0.003, "cells": 6}, "reuss_lower_bound_on_youngs_modulus_gpa": 22.256, "neighbours": {"As": {"As": {"number": 1.933, "median_distance_angstrom": 2.496}, "Ge": {"number": 0.519, "median_distance_angstrom": 2.477}, "Se": {"number": 0.567, "median_distance_angstrom": 2.42}}, "Ge": {"As": {"number": 1.228, "median_distance_angstrom": 2.477}, "Ge": {"number": 0.175, "median_distance_angstrom": 2.483}, "Se": {"number": 2.509, "median_distance_angstrom": 2.396}}, "Se": {"As": {"number": 0.708, "median_distance_angstrom": 2.42}, "Ge": {"number": 1.324, "median_distance_angstrom": 2.396}}}, "spectrum": {"note": "Near and below the gap it includes the defect states that so fast a quench leaves.", "photon_energy_ev": [0.3, 0.8, 1.3, 1.8, 2.3, 2.8, 3.3, 3.8, 4.3], "epsilon_2": [0.0, 0.1, 1.13, 2.451, 5.469, 7.811, 9.357, 10.394, 11.03]}, "notes_on_the_results": {"remarks": ["HSE06's highest filled and lowest empty levels at Γ, which may be a defect's, lie 1.19, 1.04, 0.84, 1.43 eV apart in the cells. It puts the six levels on each side of the gap 0.43 eV further apart, on average, than r²SCAN does.", "The cells' own indices are 3.155, 3.080, 3.183, 3.042, and those cells' mean density is 4.535 g/cm³."]}, "run_times": ["melt and quench on a learned NEP in LAMMPS, and an anneal on PET-MAD-S 1.6, 6 runs (98 to 102 atoms): 899 to 1,220 s each on 4 vCPUs (AMD EPYC, Intel Xeon).", "r²SCAN+rVV10 relaxation in VASP, 6 runs (98 to 102 atoms): 329 to 1,824 s each on 16 vCPUs (AMD EPYC, Intel Xeon).", "r²SCAN response to a field in VASP, 4 runs (98 to 102 atoms): 1,366 to 2,480 s each on 16 vCPUs (AMD EPYC, Intel Xeon).", "r²SCAN+rVV10 force constants in VASP, 4 runs (98 to 102 atoms): 426 to 891 s each on 16 vCPUs (AMD EPYC, Intel Xeon).", "r²SCAN+rVV10 elastic constants in VASP, 6 runs (98 to 102 atoms): 579 to 1,179 s each on 16 vCPUs (AMD EPYC, Intel Xeon).", "HSE06 levels in VASP, 4 runs (98 to 102 atoms): 172 to 239 s each on 16 vCPUs (AMD EPYC).", "r²SCAN optical spectrum in VASP, 4 runs (98 to 102 atoms): 527 to 850 s each on 16 vCPUs (AMD EPYC, Intel Xeon)."]}